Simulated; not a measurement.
{"step": "MoF2* → MoF* + F*", "face": "tetragonal MoSi₂(110)", "about": "Part of a network of reactions for the thermal atomic layer deposition of MoSi2 on itself. The slab was cut from the crystal at rev-vdW-DF2's lattice (a = 3.215, c = 7.867 Å), and is 6.8 Å thick, with its lowest 50% of atoms held and Mo and Si outermost. In rev-vdW-DF2 its surface energy is 8% above that of the lowest face that was tried, (112), at chemical potentials midway between those of the film's equilibria with its two neighbouring solids. In rev-vdW-DF2's tests of this slab with Cl, CO and an adatom, a finer k-mesh than the energies' moved an energy of adsorption by up to 0.005 eV (0.2%), a wider cell (where the site was the same) by 0.007 eV (0.3%), and more held layers by 0.04 eV (2.1%), where the percentages are of those energies' mean size. The film is taken to be this form of the crystal, though it may grow in another, or be amorphous.", "method": "Plane-wave PAW DFT in our DFT code. rev-vdW-DF2 made the structures and vibrations, from starts that learned potentials proposed, and r²SCAN+rVV10, optB88-vdW and RPBE are single points on those structures. optB88-vdW is close kin to rev-vdW-DF2, so their agreement shows little, and RPBE has no dispersion, so it binds large fragments too weakly. A star marks what is adsorbed. Each fragment is alone in its cell on a clean face, where a film that grows is crowded and rough. Energies are electronic, with no zero-point energy unless they say so. The slab is Mo28Si56, with its lowest 42 atoms held, in a cell of 1.25 nm² by 22.5 Å, with a dipole correction. Its k-mesh is 2×2 shifted for structures and 3×3 for energies, which are extrapolated from a Gaussian smearing of 0.2 eV. Each energy had a search for lower electronic states. rev-vdW-DF2's also tested for a magnet, and the other methods have spin only where it found one. Wavenumbers are with the slab held still, so by the reduced mass the stretch of a bond to one of its atoms is too low, by up to about half where that atom is much the lighter. Reactants and products are each at their lowest found, and apart, from runs that aren't among those timed here. Atoms count as bonded within 1.22 times the sum of their covalent radii plus 0.1 Å, and hollows of different stacking aren't told apart.", "search": "The learned potential PET-MAD began 18 scans and 40 guesses with the bonds half made, and refined the lowest, which it also tried at 24 other places. Another learned potential climbed from 32 copies of the lowest tops. DFT tried 3 of the lowest paths, and a lower one may exist. Moves between sites and conformers are taken to be faster than the step. One calculator jumped between all these structures, which is the likely cause of any warning on its trajectory's energy.", "known_errors": ["Against 15 barriers of small molecules on Ru, Rh, Ir and NiAl, derived from measurements (three are those of functionals that match molecular beams, one of them RPBE), the mean absolute error was 0.41 eV (46% of the mean size) in rev-vdW-DF2, 0.50 (55%) in r²SCAN+rVV10, 0.35 (39%) in optB88-vdW and 0.16 (18%) in RPBE. On average rev-vdW-DF2 put the 7 from the gas 0.56 eV (77%) too low, the 5 splittings on the surface 0.29 eV (31%) too low and the 3 recombinations 0.28 eV (22%) too high. In rev-vdW-DF2, 29 differences between them of over 0.2 eV (0.87 on average) were 58% off, and 86% had the right sign. So rev-vdW-DF2 missed our pass mark (0.2 eV and 25%, with differences under 50% off and 85% right in sign). RPBE met it. Trends between faces are barely tested. No measured case had a halogen, a precursor or a large ligand, or was on Mo or a silicide.", "In all 26 whole reactions that were checked against tabulated enthalpies (of metal halides, carbonyls and RuO₄), all four methods put the way from the gaseous precursor to the film too far uphill, by a mean 1.6 to 1.9 eV a molecule (47% to 57% of the mean size). Their spread doesn't show this error, and how it's shared among the steps is unknown.", "A random 162 steps were searched again on PET-MAD alone, about three times as hard and from another seed. In rev-vdW-DF2 its top was over 0.1 eV lower (about 14% of a typical barrier) in 24, and that much higher in 11. Only 10 of the lower ones were converged saddles that lead to the products, and those were at most 0.5 eV lower.", "As a test of the program alone, VASP made r²SCAN+rVV10 single points on the same structures for 1099 steps of smaller fragments without spin. Its barriers differed from our DFT code's by a mean 0.004 eV (0.6% of their mean size), and by at most 0.03."], "outcome": "The top is a saddle that was converged on DFT's forces, with a negative curvature along its mode. DFT relaxations from its two sides gave the structures before and after it. Those could stop at 0.05 eV/Å, so either may be a shelf and no true minimum.", "top_above_the_reactants_eV": {"rev-vdW-DF2": 0.76, "r²SCAN+rVV10": 1.03, "optB88-vdW": 0.74, "RPBE": 0.56, "range": "0.47 eV, 61% of their mean size (0.29 eV without RPBE)"}, "reaction_energy_eV": {"rev-vdW-DF2": 0.3, "r²SCAN+rVV10": 0.55, "optB88-vdW": 0.28, "RPBE": 0.07, "range": "0.48 eV, 160% of their mean size (0.27 eV without RPBE)", "signs": "agree"}, "rates": {"about": "By transition-state theory, at kT/h over the highest in free energy of the top and the two sides, with no tunnelling, diffusion or count of equivalent paths. Where two fragments meet, a constant is per site, and is to be multiplied by both coverages. The adsorbate's atoms vibrate harmonically on a rigid slab, with imaginary modes and those under 50 cm⁻¹ raised to that, which understates the entropy of what is loosely bound.", "°C": [200, 300, 400], "forward": {"rev-vdW-DF2_zero_point_change_to_the_top_eV": -0.02, "rev-vdW-DF2_prefactor_over_the_top_at_300_°C_per_s": "8.2e+12", "log10_rate_constant_per_s": {"rev-vdW-DF2": [5.0, 6.4, 7.4], "r²SCAN+rVV10": [2.1, 4.0, 5.3], "optB88-vdW": [5.1, 6.5, 7.5], "RPBE": [7.1, 8.2, 8.9], "range": [5.0, 4.2, 3.6], "range_without_RPBE": [3.0, 2.5, 2.2]}}, "backward": {"rev-vdW-DF2_zero_point_change_to_the_top_eV": -0.01, "rev-vdW-DF2_prefactor_over_the_top_at_300_°C_per_s": "3.4e+12", "log10_rate_constant_per_s": {"rev-vdW-DF2": [7.8, 8.7, 9.3], "r²SCAN+rVV10": [7.5, 8.4, 9.0], "optB88-vdW": [7.7, 8.6, 9.2], "RPBE": [7.5, 8.4, 9.0], "range": [0.3, 0.3, 0.3], "range_without_RPBE": [0.3, 0.3, 0.3]}}}, "in_rev-vdW-DF2": {"apart": {"MoF2*": "Mo to 2 Mo and 2 Si; F to 1 Mo (×2)", "MoF*": "Mo to 2 Mo and 2 Si", "F*": "F to 1 Mo"}, "along_the_path": {"before": {"eV_against_the_top_on_the_structures_mesh": -0.79, "parting_Mo1–F3_Å": 1.99, "bonded": "Mo to 2 Mo and 2 Si; F to 1 Mo (×2)"}, "top": {"eV_against_the_top_on_the_structures_mesh": 0.0, "parting_Mo1–F3_Å": 4.05, "bonded": "Mo to 1 Mo and 3 Si; F to 1 Mo and 1 Si"}, "after": {"eV_against_the_top_on_the_structures_mesh": -0.38, "parting_Mo1–F3_Å": 5.25, "bonded": "Mo to 2 Mo and 2 Si; F to 1 Si"}}, "at_the_top": {"bonds_to_the_slab_Å": {"Mo1–Si(s)": [2.36, 2.49, 3.14], "Mo1–Mo(s)": [2.41], "F3–Mo(s)": [2.1], "F3–Si(s)": [2.29]}, "own_bonds_Å": {"Mo1–F2": 1.9}, "bader_charge_e": -0.73, "bader_charges_e": {"Mo1": 0.65, "F2": -0.65, "F3": -0.72}, "work_function_eV": {"clean": 4.45, "with_it": 5.21}, "d_band_centre_of_the_bonded_atoms_when_clean_eV": -0.11, "largest_move_of_a_slab_atom_Å": 0.29, "wavenumbers_cm-1": "135i 64 75 138 152 194 224 389 610", "structure_Å": "Mo1 0.00 0.00 1.76; F2 -0.78 0.20 3.48; F3 4.04 0.33 1.79; Si(s) 0.50 1.35 -0.11; Si(s) -2.13 1.59 0.09; Si(s) 1.31 -1.48 0.25; Mo(s) -1.31 -0.87 -0.07; Si(s) 5.58 0.17 0.10; Mo(s) 2.98 0.70 0.01"}}, "run_times": ["a search for a fragment's poses with the learned potential PET-MAD (87 atoms): 484 s on 16 vCPUs (AMD EPYC).", "a search for a step's saddles with the learned potential PET-MAD (87 atoms): 1,096 s on 16 vCPUs (AMD EPYC).", "rev-vdW-DF2 search for a saddle and its ends in our DFT code, with the learned potential PET-MAD choosing the steps (87 atoms): 1,226 s on 16 vCPUs (AMD EPYC).", "rev-vdW-DF2 relaxation of a slab in our DFT code (84 atoms): 23 s on 16 vCPUs (AMD EPYC).", "rev-vdW-DF2 single point on a slab in our DFT code, with a search for lower electronic states, 3 runs (84 to 87 atoms): 35 to 408 s each on 16 vCPUs (AMD EPYC, Intel Xeon).", "r²SCAN+rVV10 single point on a slab in our DFT code, with a search for lower electronic states, 2 runs (84 to 87 atoms): 129 to 251 s each on 16 vCPUs (Intel Xeon).", "optB88-vdW single point on a slab in our DFT code, with a search for lower electronic states, 2 runs (84 to 87 atoms): 32 to 63 s each on 16 vCPUs (AMD EPYC, Intel Xeon).", "RPBE single point on a slab in our DFT code, with a search for lower electronic states, 2 runs (84 to 87 atoms): 34 to 101 s each on 16 vCPUs (AMD EPYC, Intel Xeon).", "searches for saddles and their ends with a learned potential, and not DFT (87 atoms): 25 s on one shared H100.", "rev-vdW-DF2 force constants of an adsorbate by finite differences in our DFT code (87 atoms): 147 s on 16 vCPUs (AMD EPYC)."]}